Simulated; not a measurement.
{"formula": "CrPd4Au", "space_group": "C2/m", "property": "magnetic ground state among collinear orders", "method": {"name": "r²SCAN", "program": "dft", "known_error": "On metals of V to Ni other than oxides and halides in our tests, it told rightly whether a magnet has a net moment or is an antiferromagnet in 82 of 96, made strong magnets' net moments 14% too large on average, and gave moments to 13 of 22 that have no magnetic order. Its competing phases and elements may have used any of our builds. Put on one zero, their energies agreed within 0.13 meV per atom in nine of ten, but about one magnetic run in fifty ended in another state."}, "notes": ["The moments are spins alone, and a site's is that within a sphere whose radius is about 0.4 of its atom's shortest bond.", "The values with spin–orbit coupling rest on a further run, with no atom moved and the spins started along c. All the others leave it out.", "r²SCAN puts the magnetic metals Cr, Fe and Co too low in energy beside many of their compounds, so one that has been made can seem unstable, most of all where that element is among its competing phases.", "Plain r²SCAN's moments in the antiferromagnetic metals that we tested were about right where the measured ones are large, but 1 to 2 μB too high where those are about 2 μB or less. Plain r²SCAN also gives moments, small or large, to many metals that have no magnetic order."], "caution": "Some of these results are doubtful; see the notes after them.", "structure": {"cell": {"a": 4.805, "b": 8.383, "c": 4.797, "beta": 108.63}, "sites": [["Cr", "2a", 0, 0, 0], ["Pd", "4g", 0, 0.3329, 0], ["Pd", "4h", 0, 0.1648, 0.5], ["Au", "2d", 0, 0.5, 0.5]], "relaxed_in": "r²SCAN", "starting_structure": "a calculated one from the Alexandria database"}, "values": {"magnetic_order": "antiferromagnetic", "kind_of_order_is_decided_in_this_method": true, "net_moment_μB_per_formula_unit": 0.0, "site_moments_μB": {"Cr": [3.43, -3.43]}, "with_spin_orbit": {"sizes_of_spin_moments_μB": {"Cr": 3.43}}, "without_it_on_the_same_k_points": {"sizes_of_spin_moments_μB": {"Cr": 3.44}}, "list_of_orders": [{"order": "the ground state's order (spins opposed in half of the Cr–Cr pairs at 4.80 Å and all at 4.83 Å)", "energy_meV_per_magnetic_atom": -43}, {"order": "spins opposed in all of the Cr–Cr pairs at 4.80 Å and half at 4.83 Å", "energy_meV_per_magnetic_atom": -30}, {"order": "spins opposed in 3/4 of the Cr–Cr pairs at 4.80 Å and half at 4.83 Å", "energy_meV_per_magnetic_atom": -24}, {"order": "spins opposed in half of the Cr–Cr pairs at 4.80 Å and half at 4.83 Å", "energy_meV_per_magnetic_atom": -18.0}, {"order": "parallel spins", "energy_meV_per_magnetic_atom": 0}]}, "ground_state": {"method": "r²SCAN", "program": "dft", "energy_above_hull_meV_per_atom": 22}, "notes_on_the_results": {"notes": ["By their coarse meshes of k-points, the list's energies can be several meV off.", "Spins are opposed in half of the Cr–Cr pairs at 4.80 Å and in all at 4.83 Å.", "This is the lowest state found from seven collinear starts. The list's distances and energies, per Cr, are from rougher runs with fewer k-points, on the structure relaxed from parallel spins. With the two compared states relaxed and with the full k-points, this state lies 39 meV per Cr below parallel spins. The list leaves out further states, from −13.6 up."]}}